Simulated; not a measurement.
{"formula": "CeNiUO6", "space_group": "P-31c", "property": "effective masses", "method": {"name": "r²SCAN+U without spin–orbit coupling or phonons, as the bare bands' conductivity masses, averaged over each edge's carriers at 300 K", "program": "The DFT code and BoltzTraP2 26.3.1"}, "notes": ["A carrier's mass is the harmonic mean over directions.", "The distance to the next band is the least at one k-point, among the states within 0.1 eV of the edge.", "A density-of-states mass is that of one band with both spins which would hold as many carriers.", "The moments are held in their order, which a real crystal may have lost at 300 K. Another order, even of nearly the same energy, can halve or double a heavy mass.", "Values are capped at 50 mₑ. A heavier mass is only rough, and the interpolation's noise can make it far too light.", "These masses can depend strongly on the U, and with the same U two codes differed by a quarter in one of our tests. Real carriers in such a crystal may hop as small polarons, which are left out.", "In reality an actinide's 5f bands are much changed by spin–orbit coupling and by correlation, which are left out, so the figures for any edge that is made of them are only a rough guide.", "The remaining notes are on the crystal's structure and ground state.", "In our tests on oxides of divalent Mn or Ni, the gap in r²SCAN with a U was mostly too narrow, by up to 1.8 eV.", "With spin–orbit coupling a gap in r²SCAN+U is usually too narrow, so it needn't be nearer the real one than the gap without.", "r²SCAN+U can choose the wrong magnetic order, or give one to a crystal that really has none."], "caution": "Some of these results are doubtful; see the notes after them.", "values": {"electron_mass_mₑ": "over 50", "electron_masses_by_direction_mₑ": {"in the ab plane": "over 50", "along c": "over 50"}, "electron_density_of_states_mass_mₑ": 42, "effective_density_of_conduction_states_at_300_K_per_cm3": 6.8e+21, "conduction_bottom_at": "M", "distance_to_the_next_conduction_band_of_its_spin_eV": 0.0, "distance_to_the_conduction_bottom_of_the_other_spin_eV": 0.04, "hole_mass_mₑ": 7.1, "hole_masses_by_direction_mₑ": {"in the ab plane": 5.7, "along c": 14}, "hole_density_of_states_mass_mₑ": 9.8, "effective_density_of_valence_states_at_300_K_per_cm3": 7.7e+20, "valence_top_at": "M", "distance_to_the_next_valence_band_of_its_spin_eV": 0.0, "distance_to_the_valence_top_of_the_other_spin_eV": 0.22}, "structure": {"cell": {"a": 5.296, "c": 10.03}, "sites": [["Ce", "2b", 0, 0, 0], ["Ni", "2c", "1/3", "2/3", 0.25], ["U", "2d", "2/3", "1/3", 0.25], ["O", "12i", -0.0008, 0.3441, 0.636]], "relaxed_in": "r²SCAN+U (U = 1 eV on Ce, 2.4 eV on Ni and 1 eV on uranium)", "starting_structure": "a calculated one from the Alexandria database"}, "ground_state": {"method": "r²SCAN+U", "program": "dft", "energy_above_hull_meV_per_atom": 66, "magnetic_order": "ferromagnetic", "kind_of_order_is_decided_in_this_method": false}, "notes_on_the_results": {"notes": ["Electrons, whose edge lies at M: 740 mₑ in the ab plane and 440 along c, with a harmonic mean of 600. Their density-of-states mass, that of one band with both spins which would hold as many carriers as all their valleys do, is 41.8 mₑ. At the edge's own wavevector, the next band of its spin lies 0.01 eV higher. Among the states within 0.1 eV of the edge, that vertical distance falls to zero. The other spin's edge lies about 0.04 eV higher.", "The gap of these bands, 1.72 eV, is well under HSE06's, 3.00, but HSE06 can overstate the gaps of such compounds, so either may be the nearer.", "The conduction band may be cerium's 4f, which r²SCAN misplaces.", "The remaining notes are on the crystal's structure and ground state.", "The magnetic order is undecided, since the lowest states are too close to rank with confidence."], "on_the_method": {"known_error": "We have no test on magnets or on bands as narrow as its electrons' and holes', whose masses depend strongly on the functional and the U, and whose real carriers often hop as small polarons."}}, "run_times": {"this_property": ["r²SCAN+U single point with band energies, 6 runs (18 atoms, 192 k-points, spin-polarised): from 35 s (bands at 35 k-points) to 2.2 min (bands at 320 k-points) on 16 vCPUs, summing to 7.6 min.", "BoltzTraP2, band interpolation and Boltzmann transport (18 atoms, 39 bands, 302 irreducible k-points): 18 s on 4 vCPUs (AMD EPYC).", "Together these used 2.1 vCPU-hours."]}}